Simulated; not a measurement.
{"material": "amorphous Er₀.₈Ti₀.₂O₀.₉₇N₀.₄₂ on Ge", "family": "amorphous insulators on silicon, germanium and other cubic channels", "design": {"channel": "Ge", "host": "Er", "guest": "Ti", "share": 0.2, "nitrogen": 0.3}, "what": "one periodic stack of amorphous Er₀.₈Ti₀.₂O₀.₉₇N₀.₄₂ and Ge(001), with two interfaces", "formula": "Er43Ti11Ge88N27O62", "method": "A stack is periodic, with two abrupt interfaces on Ge(001), and has no native oxide, interlayer, hydrogen or fixed charge. The insulator has just enough extra anions to take the electrons of the faces' cut bonds. The insulator was melted and quenched between the faces by the learned potential PET-MAD, with every mass set to 25 u, under restraints that keep the channel whole, its back bonds free of anions, the anions apart and the film unpolarised. Then r²SCAN relaxed it for up to about eight steps at one k-point, with the channel's inner planes held, and lined up the two sides by the potentials at their atoms. The insulator's edges are medians over 6 cells of the glass alone, which PET-MAD quenched and r²SCAN relaxed. They are from PBE0 with 1/ε∞ of exact exchange, in one snapshot of PET-MAD's zero-point and 300 K vibrations. The channel's edges are HSE06's at r²SCAN's lattice, with the valence edge raised as spin–orbit coupling raises r²SCAN's. The code is our DFT code, but for the channel's lattice and spin–orbit shift and the glass's ε∞, which are VASP's.", "check_against_measurements": {"summary": "This method failed its check, against internal photoemission from one group on 12 channels and photoemission from seven groups on silicon. Between channels, a change in the insulator's conduction edge over the channel's valence edge was 0.68 eV off (root mean square), where 0.5 was allowed and predicting no change gives 0.70. A change of insulator was 0.69 eV off for electrons, against 0.64, and 0.87 for holes, against 0.92. Without silica, both were about twice as far off as predicting no change. Against internal photoemission, the conduction edges of insulators other than silica lay 0.5 eV too low on silicon, on average, and 0.5 eV too high on germanium. Barriers for holes were 0.7 eV too high on average, and Al₂O₃'s and HfO₂'s on silicon 0.9 to 2.3 eV too high. Nine of the alloy channels weren't compared, SiGe among them. The channel's gap, which the barrier for electrons subtracts, is unchecked, as are the density, the permittivity and the bonds.", "properties": {}}, "known_limit": "Where our DFT code holds a lanthanide's 4f shell in the core, it uses pslibrary's PAW files with an added f projector. That projector was set by agreement with VASP, so a repeat in VASP isn't wholly independent.", "caveats": ["The potential feels no long-range field, and it sets where the ions near the interface end up, and so the interface's dipole. Melting eight pairs again in r²SCAN moved their mean barriers by up to 0.7 eV, and the standard errors leave that out.", "A stack has a gap if r²SCAN gives it over 0.3 eV at its one k-point. The others are averaged in, and the mean is unsound if they are the majority.", "The learned potential treated Er as Y. DFT has Er with its 4f shell in the core, so the edges leave out any 4f levels.", "By our own rule, a cell is partly crystallised if its cations' strongest Bragg peak is over half a perfect crystal's. Glassy ones have 0.15 to 0.4 of it, and some lie between.", "The hybrid's gaps of these glasses can miss those of real films by about 2 eV either way. Silica's is 9.9 eV against a measured 8.9 (Afanas'ev and Stesmans, 2000)."], "this_stack": {"electron_barrier_ev": null, "hole_barrier_ev": null, "r2scan_gap_at_one_k_point_ev": 0.185}, "mean_of_all_stacks": {"electron_barrier_ev": null, "hole_barrier_ev": null, "percent_with_a_gap": 40.0}, "partly_crystallised": false, "strongest_bragg_peak_of_the_cations": 0.287, "mean_atom_of_the_channel_faces": {"bonds_to_insulator_anions": 1.812, "bonds_to_insulator_cations": 0.062, "bonds_along_the_face": 0.0, "share_with_under_four_bonds": 0.125}, "largest_force_left_ev_angstrom": 0.737, "quench_ps": 13.8, "structure_from_learned_potential": {"lattice_angstrom": [[11.361, 0.0, 0.0], [0.0, 11.361, 0.0], [0.0, 0.0, 33.038]], "sites_fractional": [["Ge", 0.0439, 0.0331, 0.4293], ["Ge", 0.2462, 0.2358, 0.4301], ["Ge", 0.0049, 0.4949, 0.4335], ["Ge", 0.2, 0.7103, 0.4373], ["Ge", 0.5042, 0.9964, 0.4401], ["Ge", 0.8155, 0.2919, 0.4382], ["Ge", 0.528, 0.521, 0.4262], ["Ge", 0.7282, 0.7417, 0.4192], ["Ge", 0.1304, 0.3751, 0.3869], ["Ge", 0.3937, 0.1181, 0.3914], ["Ge", 0.1307, 0.8709, 0.3884], ["Ge", 0.3635, 0.6246, 0.3906], ["Ge", 0.6487, 0.3737, 0.39], ["Ge", 0.8857, 0.1342, 0.3893], ["Ge", 0.6099, 0.8924, 0.3856], ["Ge", 0.8789, 0.617, 0.3863], ["Ge", 0.0041, 0.2542, 0.3437], ["Ge", 0.2571, 0.0008, 0.3459], ["Ge", 0.0003, 0.7514, 0.3451], ["Ge", 0.2512, 0.5, 0.3442], ["Ge", 0.508, 0.2526, 0.347], ["Ge", 0.7541, 0.0066, 0.3454], ["Ge", 0.4927, 0.75, 0.3453], ["Ge", 0.7536, 0.5005, 0.3428], ["Ge", 0.125, 0.125, 0.3009], ["Ge", 0.375, 0.375, 0.3009], ["Ge", 0.125, 0.625, 0.3009], ["Ge", 0.375, 0.875, 0.3009], ["Ge", 0.625, 0.125, 0.3009], ["Ge", 0.875, 0.375, 0.3009], ["Ge", 0.625, 0.625, 0.3009], ["Ge", 0.875, 0.875, 0.3009], ["Ge", 0.0, 0.0, 0.2579], ["Ge", 0.25, 0.25, 0.2579], ["Ge", 0.0, 0.5, 0.2579], ["Ge", 0.25, 0.75, 0.2579], ["Ge", 0.5, 0.0, 0.2579], ["Ge", 0.75, 0.25, 0.2579], ["Ge", 0.5, 0.5, 0.2579], ["Ge", 0.75, 0.75, 0.2579], ["Ge", 0.125, 0.375, 0.2149], ["Ge", 0.375, 0.125, 0.2149], ["Ge", 0.125, 0.875, 0.2149], ["Ge", 0.375, 0.625, 0.2149], ["Ge", 0.625, 0.375, 0.2149], ["Ge", 0.875, 0.125, 0.2149], ["Ge", 0.625, 0.875, 0.2149], ["Ge", 0.875, 0.625, 0.2149], ["Ge", 0.0, 0.25, 0.1719], ["Ge", 0.25, 0.0, 0.1719], ["Ge", 0.0, 0.75, 0.1719], ["Ge", 0.25, 0.5, 0.1719], ["Ge", 0.5, 0.25, 0.1719], ["Ge", 0.75, 0.0, 0.1719], ["Ge", 0.5, 0.75, 0.1719], ["Ge", 0.75, 0.5, 0.1719], ["Ge", 0.125, 0.125, 0.129], ["Ge", 0.375, 0.375, 0.129], ["Ge", 0.125, 0.625, 0.129], ["Ge", 0.375, 0.875, 0.129], ["Ge", 0.625, 0.125, 0.129], ["Ge", 0.875, 0.375, 0.129], ["Ge", 0.625, 0.625, 0.129], ["Ge", 0.875, 0.875, 0.129], ["Ge", 0.9981, 0.0067, 0.085], ["Ge", 0.245, 0.254, 0.0844], ["Ge", 0.992, 0.5089, 0.0828], ["Ge", 0.2512, 0.7447, 0.0843], ["Ge", 0.4971, 0.0007, 0.0877], ["Ge", 0.754, 0.2515, 0.0862], ["Ge", 0.4964, 0.5032, 0.0826], ["Ge", 0.7463, 0.7493, 0.0842], ["Ge", 0.1269, 0.3915, 0.0411], ["Ge", 0.3747, 0.1226, 0.0446], ["Ge", 0.1102, 0.8643, 0.0446], ["Ge", 0.3698, 0.6225, 0.0354], ["Ge", 0.6236, 0.3664, 0.0428], ["Ge", 0.8817, 0.1417, 0.0402], ["Ge", 0.6124, 0.8721, 0.0448], ["Ge", 0.8626, 0.6346, 0.0338], ["Ge", 0.9961, 0.2976, 0.9889], ["Ge", 0.2613, 0.9713, 0.0068], ["Ge", 0.9483, 0.8099, 0.9924], ["Ge", 0.2051, 0.5386, 0.9925], ["Ge", 0.5343, 0.2065, 0.0015], ["Ge", 0.7369, 0.0093, 0.0091], ["Ge", 0.4788, 0.7767, 0.9931], ["Ge", 0.7503, 0.4741, 0.9945], ["O", 0.4692, 0.5933, 0.7419], ["O", 0.0389, 0.2007, 0.6662], ["Ti", 0.9427, 0.5, 0.7364], ["N", 0.7619, 0.2091, 0.6562], ["O", 0.5857, 0.7912, 0.5511], ["O", 0.8508, 0.876, 0.5389], ["Er", 0.5892, 0.0695, 0.6724], ["Er", 0.7032, 0.902, 0.5824], ["Er", 0.4064, 0.3878, 0.5228], ["O", 0.8793, 0.4004, 0.9749], ["N", 0.9019, 0.5821, 0.7892], ["O", 0.4474, 0.9816, 0.7129], ["N", 0.2835, 0.1157, 0.6289], ["Er", 0.2649, 0.9788, 0.6808], ["Ti", 0.7581, 0.8617, 0.7198], ["O", 0.6088, 0.233, 0.8885], ["O", 0.8053, 0.4632, 0.6143], ["Er", 0.2695, 0.0445, 0.8346], ["O", 0.257, 0.4372, 0.9544], ["Er", 0.0123, 0.7618, 0.886], ["N", 0.1864, 0.0392, 0.9624], ["N", 0.791, 0.0814, 0.8138], ["Er", 0.6283, 0.3395, 0.6243], ["O", 0.1091, 0.3711, 0.8388], ["N", 0.7371, 0.0183, 0.7168], ["Er", 0.5195, 0.5681, 0.8079], ["N", 0.1212, 0.84, 0.6511], ["O", 0.1247, 0.6103, 0.8765], ["Er", 0.3276, 0.4883, 0.6086], ["O", 0.7483, 0.1971, 0.4759], ["Ti", 0.7831, 0.4758, 0.8132], ["O", 0.672, 0.7934, 0.7756], ["N", 0.87, 0.84, 0.842], ["O", 0.6022, 0.2377, 0.7551], ["Ti", 0.2771, 0.9419, 0.9274], ["O", 0.1298, 0.749, 0.8052], ["Er", 0.5932, 0.63, 0.5156], ["N", 0.3537, 0.0609, 0.9012], ["Er", 0.2706, 0.2208, 0.9411], ["N", 0.366, 0.8801, 0.9744], ["Ti", 0.6512, 0.2019, 0.5237], ["N", 0.0983, 0.4618, 0.7459], ["Er", 0.184, 0.9483, 0.5123], ["O", 0.4273, 0.3159, 0.6048], ["Er", 0.5377, 0.8976, 0.8127], ["O", 0.8891, 0.3579, 0.7179], ["Er", 0.9077, 0.3355, 0.6493], ["N", 0.3425, 0.878, 0.802], ["O", 0.9944, 0.9634, 0.4748], ["Ti", 0.7972, 0.9876, 0.8573], ["Er", 0.7912, 0.2014, 0.7481], ["O", 0.6961, 0.0581, 0.5383], ["N", 0.1361, 0.9377, 0.7416], ["N", 0.1466, 0.131, 0.4543], ["O", 0.5614, 0.0154, 0.6108], ["O", 0.0746, 0.0799, 0.8361], ["Er", 0.0307, 0.7781, 0.7066], ["O", 0.7727, 0.5862, 0.5205], ["Ti", 0.8235, 0.7462, 0.7952], ["Er", 0.1152, 0.25, 0.7276], ["Er", 0.8652, 0.4416, 0.5515], ["O", 0.2468, 0.3778, 0.6638], ["Er", 0.3912, 0.0898, 0.5727], ["O", 0.8832, 0.08, 0.8937], ["N", 0.925, 0.3831, 0.4652], ["N", 0.5015, 0.7272, 0.8498], ["Er", 0.9545, 0.2286, 0.8518], ["O", 0.26, 0.1874, 0.7899], ["Ti", 0.225, 0.8219, 0.7653], ["Er", 0.4176, 0.1577, 0.7504], ["Er", 0.9147, 0.7143, 0.5095], ["O", 0.3621, 0.5912, 0.6641], ["Er", 0.1789, 0.6244, 0.5327], ["Er", 0.4141, 0.7725, 0.5797], ["Er", 0.2999, 0.7285, 0.8479], ["O", 0.3017, 0.5547, 0.8115], ["N", 0.6976, 0.5386, 0.8613], ["N", 0.8942, 0.8255, 0.7558], ["Er", 0.9006, 0.0569, 0.6731], ["O", 0.2369, 0.6634, 0.5968], ["O", 0.2582, 0.7687, 0.4824], ["Er", 0.4661, 0.7502, 0.7019], ["O", 0.4927, 0.3872, 0.8372], ["Er", 0.0971, 0.5535, 0.8098], ["Er", 0.3043, 0.3548, 0.819], ["Er", 0.9896, 0.0473, 0.9463], ["Er", 0.5081, 0.3833, 0.9034], ["Er", 0.6493, 0.7354, 0.8932], ["O", 0.9501, 0.0172, 0.6096], ["N", 0.1956, 0.1262, 0.5443], ["O", 0.9694, 0.1318, 0.7433], ["O", 0.5106, 0.4738, 0.4762], ["Er", 0.9861, 0.834, 0.6005], ["O", 0.4622, 0.2536, 0.9554], ["O", 0.7896, 0.8071, 0.4625], ["N", 0.0849, 0.6135, 0.4608], ["O", 0.653, 0.7682, 0.687], ["O", 0.5595, 0.7387, 0.9499], ["N", 0.0601, 0.2514, 0.9408], ["Ti", 0.802, 0.5082, 0.9038], ["O", 0.6424, 0.9394, 0.8759], ["O", 0.6927, 0.3211, 0.5562], ["Er", 0.7622, 0.6266, 0.6533], ["O", 0.2744, 0.1675, 0.7057], ["O", 0.6159, 0.6489, 0.4426], ["Ti", 0.2487, 0.7288, 0.651], ["N", 0.3726, 0.8271, 0.6455], ["O", 0.4834, 0.0924, 0.8145], ["O", 0.6241, 0.4853, 0.6667], ["N", 0.6316, 0.096, 0.9788], ["O", 0.3439, 0.9199, 0.548], ["O", 0.2807, 0.3242, 0.4729], ["O", 0.0823, 0.8039, 0.5418], ["O", 0.2289, 0.4283, 0.5464], ["O", 0.8755, 0.8614, 0.6776], ["Er", 0.6199, 0.2316, 0.8225], ["O", 0.9176, 0.4134, 0.8847], ["Ti", 0.3401, 0.246, 0.6561], ["Er", 0.1237, 0.2829, 0.5163], ["O", 0.0281, 0.8356, 0.9461], ["O", 0.2015, 0.8651, 0.8845], ["Er", 0.1208, 0.4319, 0.9025], ["O", 0.9972, 0.2993, 0.5751], ["N", 0.4431, 0.5676, 0.5563], ["O", 0.3818, 0.3656, 0.7508], ["O", 0.0025, 0.5723, 0.5441], ["O", 0.8106, 0.7498, 0.6076], ["O", 0.3057, 0.3291, 0.8875], ["Er", 0.8083, 0.9833, 0.4895], ["Er", 0.5487, 0.0754, 0.9158], ["N", 0.6727, 0.4791, 0.7759], ["N", 0.8506, 0.9333, 0.98], ["N", 0.2436, 0.7257, 0.7174], ["O", 0.819, 0.3123, 0.8108], ["Er", 0.5588, 0.4152, 0.7242], ["O", 0.9266, 0.5997, 0.6923], ["O", 0.8537, 0.6569, 0.912], ["Er", 0.2878, 0.5207, 0.7218], ["Er", 0.0944, 0.1448, 0.6019], ["Er", 0.9877, 0.9838, 0.7858], ["O", 0.4975, 0.2425, 0.6787], ["O", 0.679, 0.4781, 0.9453], ["O", 0.4923, 0.2061, 0.5247]]}, "structure_after_r2scan": {"lattice_angstrom": [[11.361, 0.0, 0.0], [0.0, 11.361, 0.0], [0.0, 0.0, 33.038]], "sites_fractional": [["Ge", 0.0454, 0.0362, 0.4323], ["Ge", 0.2461, 0.2453, 0.4293], ["Ge", 0.0003, 0.4945, 0.434], ["Ge", 0.1943, 0.707, 0.441], ["Ge", 0.5275, 0.0219, 0.4366], ["Ge", 0.8117, 0.2874, 0.4388], ["Ge", 0.5272, 0.5223, 0.4289], ["Ge", 0.7306, 0.7413, 0.4242], ["Ge", 0.1282, 0.3803, 0.386], ["Ge", 0.3867, 0.1204, 0.3897], ["Ge", 0.1285, 0.8701, 0.3907], ["Ge", 0.3629, 0.6256, 0.3923], ["Ge", 0.645, 0.3744, 0.3911], ["Ge", 0.885, 0.132, 0.3896], ["Ge", 0.6146, 0.8854, 0.3857], ["Ge", 0.8761, 0.6197, 0.3874], ["Ge", 0.004, 0.2535, 0.3443], ["Ge", 0.2533, 0.9983, 0.3462], ["Ge", 0.9997, 0.7517, 0.3455], ["Ge", 0.2526, 0.5024, 0.344], ["Ge", 0.5081, 0.2528, 0.3466], ["Ge", 0.754, 0.0056, 0.3453], ["Ge", 0.4926, 0.7485, 0.3458], ["Ge", 0.7525, 0.4999, 0.3437], ["Ge", 0.125, 0.125, 0.3009], ["Ge", 0.375, 0.375, 0.3009], ["Ge", 0.125, 0.625, 0.3009], ["Ge", 0.375, 0.875, 0.3009], ["Ge", 0.625, 0.125, 0.3009], ["Ge", 0.875, 0.375, 0.3009], ["Ge", 0.625, 0.625, 0.3009], ["Ge", 0.875, 0.875, 0.3009], ["Ge", 0.0, 0.0, 0.2579], ["Ge", 0.25, 0.25, 0.2579], ["Ge", 0.0, 0.5, 0.2579], ["Ge", 0.25, 0.75, 0.2579], ["Ge", 0.5, 0.0, 0.2579], ["Ge", 0.75, 0.25, 0.2579], ["Ge", 0.5, 0.5, 0.2579], ["Ge", 0.75, 0.75, 0.2579], ["Ge", 0.125, 0.375, 0.2149], ["Ge", 0.375, 0.125, 0.2149], ["Ge", 0.125, 0.875, 0.2149], ["Ge", 0.375, 0.625, 0.2149], ["Ge", 0.625, 0.375, 0.2149], ["Ge", 0.875, 0.125, 0.2149], ["Ge", 0.625, 0.875, 0.2149], ["Ge", 0.875, 0.625, 0.2149], ["Ge", 0.0, 0.25, 0.1719], ["Ge", 0.25, 0.0, 0.1719], ["Ge", 0.0, 0.75, 0.1719], ["Ge", 0.25, 0.5, 0.1719], ["Ge", 0.5, 0.25, 0.1719], ["Ge", 0.75, 0.0, 0.1719], ["Ge", 0.5, 0.75, 0.1719], ["Ge", 0.75, 0.5, 0.1719], ["Ge", 0.125, 0.125, 0.129], ["Ge", 0.375, 0.375, 0.129], ["Ge", 0.125, 0.625, 0.129], ["Ge", 0.375, 0.875, 0.129], ["Ge", 0.625, 0.125, 0.129], ["Ge", 0.875, 0.375, 0.129], ["Ge", 0.625, 0.625, 0.129], ["Ge", 0.875, 0.875, 0.129], ["Ge", 0.9982, 0.0061, 0.0847], ["Ge", 0.249, 0.2525, 0.0842], ["Ge", 0.9883, 0.5119, 0.0833], ["Ge", 0.2488, 0.7477, 0.0843], ["Ge", 0.4959, 0.0017, 0.0867], ["Ge", 0.7523, 0.252, 0.0865], ["Ge", 0.4967, 0.4985, 0.0824], ["Ge", 0.7461, 0.7493, 0.0842], ["Ge", 0.1119, 0.3795, 0.0429], ["Ge", 0.3732, 0.1205, 0.0413], ["Ge", 0.1095, 0.8656, 0.043], ["Ge", 0.3827, 0.6375, 0.0358], ["Ge", 0.62, 0.3592, 0.0414], ["Ge", 0.8785, 0.1398, 0.0405], ["Ge", 0.6182, 0.8771, 0.0443], ["Ge", 0.8586, 0.6335, 0.0328], ["Ge", 0.9948, 0.2834, 0.9896], ["Ge", 0.2626, 0.9645, 0.004], ["Ge", 0.9464, 0.81, 0.9916], ["Ge", 0.2287, 0.5152, 0.0008], ["Ge", 0.5325, 0.2014, 0.997], ["Ge", 0.7371, 0.0129, 0.0055], ["Ge", 0.4944, 0.7821, 0.9908], ["Ge", 0.7536, 0.4645, 0.9958], ["O", 0.4721, 0.5775, 0.7414], ["O", 0.0223, 0.222, 0.6608], ["Ti", 0.9407, 0.4973, 0.736], ["N", 0.7511, 0.2052, 0.6568], ["O", 0.5801, 0.7844, 0.5516], ["O", 0.851, 0.8857, 0.5432], ["Er", 0.5902, 0.0695, 0.6729], ["Er", 0.6922, 0.898, 0.5821], ["Er", 0.4063, 0.3829, 0.5248], ["O", 0.8858, 0.3956, 0.9769], ["N", 0.8985, 0.5694, 0.789], ["O", 0.4459, 0.9915, 0.7106], ["N", 0.2759, 0.1113, 0.629], ["Er", 0.2715, 0.9707, 0.6796], ["Ti", 0.7677, 0.8537, 0.7157], ["O", 0.6188, 0.2246, 0.8863], ["O", 0.8047, 0.4561, 0.6119], ["Er", 0.2761, 0.0272, 0.8331], ["O", 0.234, 0.4672, 0.9522], ["Er", 0.0129, 0.7444, 0.8857], ["N", 0.1902, 0.0226, 0.9576], ["N", 0.8219, 0.0666, 0.8101], ["Er", 0.6198, 0.3322, 0.6237], ["O", 0.1041, 0.3598, 0.8353], ["N", 0.7402, 0.0087, 0.7142], ["Er", 0.508, 0.5509, 0.8071], ["N", 0.1287, 0.8286, 0.6502], ["O", 0.117, 0.5926, 0.8741], ["Er", 0.3299, 0.4797, 0.609], ["O", 0.7476, 0.1927, 0.4768], ["Ti", 0.7792, 0.4609, 0.8137], ["O", 0.6795, 0.7868, 0.7748], ["N", 0.8739, 0.8192, 0.8421], ["O", 0.6062, 0.2232, 0.7531], ["Ti", 0.2857, 0.926, 0.9248], ["O", 0.137, 0.7329, 0.8028], ["Er", 0.5901, 0.6204, 0.5191], ["N", 0.3635, 0.0481, 0.8991], ["Er", 0.2782, 0.2003, 0.9361], ["N", 0.3696, 0.8709, 0.974], ["Ti", 0.6445, 0.1931, 0.524], ["N", 0.0977, 0.4584, 0.743], ["Er", 0.1747, 0.9303, 0.5206], ["O", 0.4231, 0.3066, 0.6054], ["Er", 0.5403, 0.8827, 0.8107], ["O", 0.8798, 0.3517, 0.7235], ["Er", 0.878, 0.3434, 0.6573], ["N", 0.3467, 0.8638, 0.8011], ["O", 0.001, 0.971, 0.4789], ["Ti", 0.8098, 0.9713, 0.8534], ["Er", 0.7945, 0.1848, 0.7505], ["O", 0.6858, 0.0468, 0.537], ["N", 0.1447, 0.9213, 0.7384], ["N", 0.1335, 0.1533, 0.452], ["O", 0.559, 0.014, 0.6116], ["O", 0.0844, 0.0684, 0.8312], ["Er", 0.0389, 0.7709, 0.7052], ["O", 0.7658, 0.5743, 0.5238], ["Ti", 0.8301, 0.7391, 0.7923], ["Er", 0.1094, 0.2587, 0.7175], ["Er", 0.862, 0.4251, 0.5511], ["O", 0.2437, 0.3698, 0.6664], ["Er", 0.3848, 0.0842, 0.5737], ["O", 0.8962, 0.0655, 0.8902], ["N", 0.9184, 0.3826, 0.464], ["N", 0.5025, 0.7123, 0.8487], ["Er", 0.9533, 0.2097, 0.8469], ["O", 0.2845, 0.1728, 0.7949], ["Ti", 0.2309, 0.8063, 0.763], ["Er", 0.4179, 0.1525, 0.7491], ["Er", 0.8969, 0.7095, 0.5212], ["O", 0.374, 0.5752, 0.6642], ["Er", 0.1644, 0.6141, 0.5361], ["Er", 0.4112, 0.7615, 0.581], ["Er", 0.3014, 0.7159, 0.8453], ["O", 0.3005, 0.541, 0.8108], ["N", 0.6957, 0.5156, 0.8645], ["N", 0.9019, 0.8196, 0.7529], ["Er", 0.8968, 0.0632, 0.6716], ["O", 0.2445, 0.6511, 0.5964], ["O", 0.2469, 0.7681, 0.4863], ["Er", 0.4756, 0.7185, 0.697], ["O", 0.4845, 0.3751, 0.84], ["Er", 0.0984, 0.5427, 0.8079], ["Er", 0.299, 0.3422, 0.8205], ["Er", 0.9957, 0.0365, 0.9431], ["Er", 0.5338, 0.3783, 0.903], ["Er", 0.654, 0.7225, 0.8894], ["O", 0.963, 0.0239, 0.6112], ["N", 0.1983, 0.1209, 0.5439], ["O", 0.9755, 0.1243, 0.7356], ["O", 0.5057, 0.475, 0.4785], ["Er", 0.9788, 0.8405, 0.6064], ["O", 0.4577, 0.2633, 0.9534], ["O", 0.7938, 0.8039, 0.468], ["N", 0.0856, 0.6046, 0.463], ["O", 0.6606, 0.753, 0.6847], ["O", 0.574, 0.7408, 0.948], ["N", 0.0679, 0.2377, 0.944], ["Ti", 0.8069, 0.4917, 0.905], ["O", 0.6519, 0.9249, 0.8723], ["O", 0.6901, 0.3061, 0.558], ["Er", 0.7644, 0.6187, 0.6494], ["O", 0.2677, 0.1618, 0.7063], ["O", 0.6164, 0.6482, 0.4458], ["Ti", 0.2515, 0.7196, 0.6515], ["N", 0.3785, 0.8151, 0.6461], ["O", 0.5038, 0.076, 0.8152], ["O", 0.6388, 0.4706, 0.6683], ["N", 0.6276, 0.0911, 0.9734], ["O", 0.337, 0.9108, 0.5525], ["O", 0.2871, 0.3267, 0.4725], ["O", 0.0714, 0.7917, 0.5482], ["O", 0.2309, 0.4255, 0.5468], ["O", 0.8881, 0.8616, 0.6738], ["Er", 0.6114, 0.2367, 0.8197], ["O", 0.9167, 0.389, 0.8854], ["Ti", 0.3377, 0.2388, 0.6567], ["Er", 0.129, 0.2767, 0.5147], ["O", 0.0272, 0.822, 0.9453], ["O", 0.2068, 0.845, 0.8843], ["Er", 0.112, 0.4146, 0.8989], ["O", 0.9988, 0.2887, 0.563], ["N", 0.4561, 0.5505, 0.5613], ["O", 0.3868, 0.3564, 0.7525], ["O", 0.9941, 0.5602, 0.5458], ["O", 0.8093, 0.7442, 0.6033], ["O", 0.2853, 0.3208, 0.8883], ["Er", 0.8147, 0.9818, 0.4927], ["Er", 0.5599, 0.062, 0.9078], ["N", 0.6614, 0.4582, 0.7797], ["N", 0.8539, 0.9354, 0.9779], ["N", 0.246, 0.7068, 0.7155], ["O", 0.8097, 0.2956, 0.8113], ["Er", 0.5626, 0.4009, 0.7244], ["O", 0.9178, 0.5907, 0.6901], ["O", 0.8599, 0.6405, 0.9115], ["Er", 0.2919, 0.5074, 0.7211], ["Er", 0.09, 0.1573, 0.6006], ["Er", 0.9994, 0.9814, 0.7795], ["O", 0.4941, 0.2397, 0.6791], ["O", 0.6822, 0.4628, 0.9466], ["O", 0.4861, 0.2014, 0.5259]]}, "definitions": "The barrier for holes is the channel's valence edge less the insulator's, and that for electrons is the insulator's conduction edge less the channel's. By our own rule, the glass's valence edge passes over one filled level for every 20 anions, which in oxides usually puts it 0.2 to 0.7 eV under the highest, and with nitrogen can put it further. Its conduction edge passes over up to as many empty levels that are spread over fewer than ten atoms.", "notes_on_the_results": {"why_null": "Most of this design's stacks have no gap, so charge can cross their interfaces and pin the line-up. The mean barriers are left null, as are those of each stack with no gap."}, "run_times": ["r²SCAN and HSE06 on the channel's crystal in our DFT code (8 atoms): 44 s on 16 vCPUs (Intel Xeon).", "melt, quench and vibrations of the glass with PET-MAD, 6 runs (103 atoms): 1,986 to 2,089 s each on 4 vCPUs (AMD EPYC).", "r²SCAN relaxation of the glass in our DFT code, 6 runs (103 atoms): 227 to 1,022 s each on 16 vCPUs (AMD EPYC, Intel Xeon).", "levels of the glass in our DFT code, once with HSE06 and twice with dielectric-dependent PBE0, 6 runs (103 atoms): 323 to 1,323 s each on 16 vCPUs (AMD EPYC, Intel Xeon).", "melt and quench of the insulator on the channel with PET-MAD, 10 runs (231 atoms): 591 to 1,296 s each on 16 vCPUs (AMD EPYC, Intel Xeon).", "r²SCAN relaxation of the stack in our DFT code, 10 runs (231 atoms): 467 to 836 s each on 16 vCPUs (AMD EPYC, Intel Xeon)."]}